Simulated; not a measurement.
{"formula": "V3AuC", "space_group": "Pm-3m", "property": "optical response and colour of a metal", "method": {"name": "r²SCAN", "program": "dft", "known_error": "In our tests on 21 metals, its reflectance near 633 nm missed the measured one by 4 percentage points in the median, but by 19 to 28 in copper, TiN and AuAl₂, and in an earlier test by 38 in VN."}, "notes": ["The spectrum is that of independent particles, without local fields or spin–orbit coupling. The free electrons' damping isn't calculated, but taken as 0.1 eV. The transitions between bands are smeared by 0.1 eV, and their lifetimes, which would smooth peaks and dips, are left out.", "A reflectance is a flat surface's at normal incidence, and the colour is that of its mirror reflection in daylight. They and ε are means over polarisations. The film is free-standing and has that mean ε, and the sunlight is AM1.5G. The sphere is far smaller than the wavelength, and a value for a range is a mean over photon energy.", "The lowest plasmon is taken as the first energy at which ε₁ rises through zero with an ε₂ under 2, or under 5 if that zero is sharp. The strongest peak of energy loss can lie far higher. Over 8 eV ε₁ often grazes zero, so the plasmon can be many eV wide, and another zero could have counted. Its energy hasn't been tested against measurement.", "The remaining notes are on the crystal's structure and ground state.", "r²SCAN can give a metal moments that are too large, or that the real one lacks, and can choose the wrong order."], "caution": "Some of these results are doubtful; see the notes after them.", "structure": {"cell": {"a": 4.013}, "sites": [["V", "3c", 0, 0.5, 0.5], ["Au", "1a", 0, 0, 0], ["C", "1b", 0.5, 0.5, 0.5]], "relaxed_in": "r²SCAN", "starting_structure": "a calculated one from the Alexandria database"}, "values": {"unscreened_plasma_energy_of_free_electrons_eV": 1.67, "polarisation_of_plasmon_and_onset": "in the direction in which the crystal conducts best", "lowest_plasmon_eV": 11.18, "interband_onset_eV": null, "reflectance_percent": {"450 nm": 52, "550 nm": 55, "633 nm": 58, "650 nm": 59}, "permittivity_at_633_nm": {"ε1": 1.5, "ε2": 28}, "interband_ε2": {"0.5 eV": 47, "0.75 eV": 49, "1 eV": 33, "1.25 eV": 33, "1.5 eV": 29, "2 eV": 27, "3 eV": 16, "5 eV": 8.3}, "colour_CIELAB": {"L*": 79, "a*": 1, "b*": 3, "C*": 3}, "sunlight_absorbed_by_an_opaque_piece_percent": 44, "daylight_through_a_10_nm_film_percent": 19, "width_of_hyperbolic_range_eV": null, "absorption_of_a_small_sphere_in_water_um2_per_um3": {"400 to 700 nm": 12, "700 to 1350 nm": 3.5}, "mean_interband_ε2_from_800_to_2500_nm": 39}, "ground_state": {"method": "r²SCAN", "program": "dft", "energy_above_hull_meV_per_atom": 23, "magnetic_order": "antiferromagnetic"}, "notes_on_the_results": {"notes": ["The free electrons' plasma energy is 1.67 eV (1.9 along a, 1.9 along b and 1.2 along c). The plasmon is given for light polarised in the direction in which the crystal conducts best. That polarisation's ε₁ first rises through zero at 0.16 eV, but with an ε₂ of 96 that is too damped to count as a plasmon. The lowest zero that is sharp, or has little loss, is the plasmon at 11.18 eV.", "Up to 8 eV, the mean ε₂ of the transitions between bands has local peaks of 57 at 0.6 eV and 13 at 6.0 eV. For light polarised in the direction in which the crystal conducts best, the ε₂ of the transitions between bands is already over 1 at 0.3 eV, the lowest energy that is looked at, so no onset is given. A clear window, in which it stays under 1 just above the plasmon, is looked for only where the plasmon lies under 5 eV.", "Between 0.5 and 5 eV, a small sphere of it in water absorbs with its most prominent peak at 4.64 eV, where its cross-section for each volume is 51 μm² per μm³ and ε is −1.1 + 8.9i for the polarisation that absorbs most. The sphere's plasmon needs ε₁ near −3.5 and a small ε₂.", "From 4.59 eV to 4.83 eV, ε₁ is negative for one polarisation and positive for another, and that is the widest of several such stretches. But to count as hyperbolic it has to be larger in size than ε₂ in both, and no such range is 0.05 eV wide. Within that stretch it comes nearest at 4.66 eV, where ε is −0.94 + 8.8i along a and 0.85 + 7.7i along c.", "r²SCAN puts the filled d bands of Au too high, so any transitions from them begin too low, in a true metal by some tenths of an eV. These are the figures of the magnetic order that is given, and can change much with that order. The plasma energy and colour can be far off if the moments are false. Its magnetic order, with its orbitals, has less symmetry than the structure, and so adds to any difference between polarisations. Domains, or warmth, would average that part out.", "The order of its spins splits polarisations that the structure makes alike, so its contrast between polarisations and any hyperbolic range may owe something to that order, and aren't given as values.", "The remaining notes are on the crystal's structure and ground state.", "In its magnetic order, a distortion shifts atoms by up to 0.01 Å, which is averaged out in the structure that is given."]}, "run_times": {"this_property": ["r²SCAN single point with independent-particle optics (10 atoms, 864 k-points, 135 bands, k·p interpolation between the k-points, spin-polarised): 87 s on 16 vCPUs (AMD EPYC)."]}}